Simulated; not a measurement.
{"formula": "NiVTe", "space_group": "P-3m1", "property": "magnetic ordering temperature, exchange couplings and magnons", "method": {"name": "r²SCAN linear response, with a classical Monte Carlo", "program": "The DFT code and UppASD 6.0.2"}, "notes": ["The spins are turned slightly, with all the electrons free to relax, and the energy is mapped on E = −Σ J e·e over pairs of unit vectors, so a positive J favours parallel spins.", "The model leaves out anisotropy, which can hold a collinear order against a small gain.", "The Curie–Weiss temperature is much rougher than an ordering temperature, and can have the wrong sign where couplings compete.", "A coupling's neighbours are the number of such pairs that an atom of its first site has, on average.", "The values leave out spin–orbit coupling.", "The remaining notes are on the crystal's structure and ground state.", "r²SCAN+rVV10 can give a metal moments that are too large, or that the real one lacks, and can choose the wrong order."], "caution": "Some of these results are doubtful; see the notes after them.", "structure": {"cell": {"a": 4.072, "c": 7.752}, "sites": [["Ni", "2c", 0, 0, 0.1574], ["V", "2d", "1/3", "2/3", 0.0634], ["Te", "2d", "1/3", "2/3", 0.7054]], "relaxed_in": "r²SCAN+rVV10", "starting_structure": "a calculated one from the Alexandria database"}, "values": {"curie_temperature_K": null, "mean_field_temperature_K": null, "curie_weiss_temperature_K": -415, "model_keeps_the_order": false, "magnon_bandwidth_meV": null, "mean_spins_with_what_they_induce_μB": {"V": 1.5}, "chief_couplings": [{"pair": "V–V", "distance_Å": 2.55, "neighbours": 3, "spins": "opposed", "J_meV": -44.6}, {"pair": "V–V", "distance_Å": 4.07, "neighbours": 3, "spins": "parallel", "J_meV": -0.7}, {"pair": "V–V", "distance_Å": 4.07, "neighbours": 3, "spins": "parallel", "J_meV": -0.2}, {"pair": "V–V", "distance_Å": 4.8, "neighbours": 3, "spins": "opposed", "J_meV": 3.7}, {"pair": "V–V", "distance_Å": 6.3, "neighbours": 6, "spins": "opposed", "J_meV": 3.4}, {"pair": "V–V", "distance_Å": 7.05, "neighbours": 3, "spins": "parallel", "J_meV": -2.4}, {"pair": "V–V", "distance_Å": 7.05, "neighbours": 3, "spins": "parallel", "J_meV": -1.1}, {"pair": "V–V", "distance_Å": 8.53, "neighbours": 6, "spins": "opposed", "J_meV": -1.6}, {"pair": "V–V", "distance_Å": 8.76, "neighbours": 6, "spins": "parallel", "J_meV": 0.42}, {"pair": "V–V", "distance_Å": 8.76, "neighbours": 6, "spins": "parallel", "J_meV": 0.17}, {"pair": "V–V", "distance_Å": 9.46, "neighbours": 3, "spins": "opposed", "J_meV": 2.8}]}, "ground_state": {"method": "r²SCAN+rVV10", "program": "dft", "energy_above_hull_meV_per_atom": 157, "magnetic_order": "ferrimagnetic", "kind_of_order_is_decided_in_this_method": false}, "notes_on_the_results": {"notes": ["In this calculation it is a metal. The moment on Ni (0.14 μB) counts as induced, and not as a spin. Induced moments are by Hirshfeld's partitioning.", "All of one atom's couplings add up to: V +95.3 meV. In such a sum each counts as positive where it favours this order. The model fades them out between 12 and 24 Å, and each sum is of the faded ones, though the chief couplings are given whole. In the model, parallel spins lie 102 meV per spin above this order, with the structure held.", "Cooled in UppASD, the model ends in a spiral or canted state, 5.4 meV per spin below this order. That gain is 10.2% of the cooled state's energy. In that state the V–V pairs at 2.55 Å that are opposed in this order have a mean cosine of −0.73, and the V–V pairs at 6.30 Å that are opposed in this order have a mean cosine of +0.20.", "In a classical Monte Carlo (UppASD) the cooled state orders at 79 K, against 409 K in mean field. Since that state isn't the collinear order that was calculated, neither of its temperatures is given as a value. Couplings from small turns may not hold so far from the calculated order, so they suggest only that turning some spins would lower it. In one direction its order has next to no stiffness, since its layers or chains are hardly coupled or since couplings cancel, and a lone layer or chain of such spins never quite orders. So the Monte Carlo's figure is only an estimate: the temperature at which the order spreads across the finite sample that was simulated, or across one of its layers. Whether and where the real crystal orders would depend on its anisotropy and on quantum fluctuations, which are left out. In a ferrimagnet the Curie–Weiss temperature describes only the susceptibility far above the transition, and says little about the transition itself.", "The response is on a k-mesh of 972 points, with a smearing of 0.1 eV.", "A metal's distant couplings converge slowly. In our test on 142 metals of up to 16 atoms, by the force theorem, a k-mesh 1.5 times as fine, with the couplings faded out by 36 Å, changed the mean-field temperature by a median 1%. It changed those stiffnesses and magnon speeds that we would give as values by a median 3%, and one in ten by over 14%, and it reversed the order's stability against small turns in 9 of the metals."]}, "run_times": {"this_property": ["r²SCAN single point (6 atoms, 196 k-points, spin-polarised, light settings): 14 s on 4 vCPUs (Intel Xeon).", "r²SCAN single point with exchange couplings (6 atoms, 972 k-points, spin-polarised): 12 min on 8 vCPUs (Intel Xeon).", "UppASD, classical Heisenberg Monte Carlo temperature scan with the model's ground state (2 spins and 1,032 couplings per cell, supercells of some thousands of spins): 16 min on 2 vCPUs (Intel Xeon).", "Together these used 2.2 vCPU-hours."]}}